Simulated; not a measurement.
{"material": "NbIr₃ on AlN(0001)", "family": "contacts to nitride semiconductors", "design": {"semiconductor": "AlN", "face": "(0001)", "contact": "NbIr3"}, "name": "NbIr₃ on AlN(0001)", "semiconductor": "AlN", "semiconductor_face": "(0001)", "contact": "NbIr3", "contact_structure": "relaxed from COD 1538111", "contact_space_group": "Pm-3m", "spin": "none, so any magnetic order is left out", "terminating_element": null, "segregated_element": null, "method": "Periodic cells of alternating semiconductor and contact, each with two interfaces and its own orientation of the contact, which takes the strain. The learned potential PET-MAD chose each cell's endings and arrangement. Our DFT code then relaxed all but the semiconductor's middle in r²SCAN (PAW, 480 eV). A barrier joins r²SCAN's Fermi level to the bulk's HSE06 band edges through the electrostatic potential in that middle, with spin–orbit coupling in the valence edge. It is the named face's, and the interface energy is the mean of that face's and the opposite one's. The interface energy is against the bulk semiconductor and the strained contact, whose strain energy is the learned potential's, at the chemical potentials given, which are in the middle of any range that is left free, and against the pure element for any added atoms. That with no reservoir has each cell at the potentials that favour it least, of those that the two crystals allow. A relaxation has settled once its forces are under 0.12 eV/Å and the next step promises under 0.03 eV, or once they are under 0.35 eV/Å and two steps have gained under 0.03 eV.", "check_against_measurements": {"summary": "This method failed its comparison with measurements on such contacts. Against published electron barriers of 13 contacts on GaN and AlN, it was 1.16 eV off (root mean square), though studies of n-type and p-type layers differ by more than that among themselves. Within one study, the difference between two contacts was 1.00 eV off, which is worse than the 0.42 eV of predicting none. AlGaN₂, BN, most compounds and interface energies are unchecked. That comparison came before the search was made to favour stoichiometric faces, and a rerun of most of its cases was still worse than predicting none. The calculated gaps of GaN and AlN are 3.15 and 5.61 eV, against a measured 3.43 (Liu et al., MRS Proceedings) and 6.02 (Physical Review B 82, 075208, 2010). So these values are this method's, and aren't known to be a real contact's.", "properties": {}}, "notes": ["with one cell, the barrier is that of the arrangement found, and another search could give a different one", "on this polar face the barrier is rough, as the potential's slope in the semiconductor's middle is followed in a straight line to the face", "every interface is clean and at 0 K; the search lets the outer 3 to 4 Å of each crystal mix, which for a reactive metal can take up most or all of the contact, as that may be only 11 Å thick", "the search is short and can miss the lowest arrangement, and the barriers have no image lowering or band bending", "the k-mesh is shifted to leave out the zone's centre, so states at a band's very edge aren't sampled; a negative barrier means that the Fermi level lies in the band, and its size is rough", "VASP supplied the band edges' small steps from the k-mesh to the true extrema, and the spin–orbit shift", "in choosing the cells, any more or less N than a stoichiometric face has was priced at whichever end of the semiconductor's range of chemical potentials favours it least", "the search could add or remove outer atoms, so the element that meets the contact needn't be the one that usually ends this face"], "electron_barrier_eV": 3.4, "hole_barrier_eV": 2.21, "hse06_band_gap_eV": 5.61, "interface_energy_J_per_m2": 2.54, "interface_energy_with_no_reservoir_J_per_m2": 2.54, "values_are": "means over the cells", "cells_without_a_result": 0, "barrier_standard_error_eV": 0.27, "barrier_standard_error_is": "from the 0.27 eV by which such a contact's cells usually scatter", "chemical_potentials_against_the_elements_eV": {"Al": -1.63, "N": -1.63, "Nb": -1.35, "Ir": -0.45}, "cells": [{"contact_face": "(111)", "contact_strains_percent": [-2.5, -2.5], "area_angstrom2": 25.1, "formula": "Al27Ir18N27Nb6", "electron_barrier_eV": 3.4, "hole_barrier_eV": 2.21, "interface_energy_J_per_m2": 2.54, "rough_electron_barrier_at_the_opposite_face_eV": 2.07, "k_mesh": [6, 6, 1], "largest_force_eV_per_angstrom": 0.036, "relaxation_settled": true, "thickest_mixed_layer_angstrom": 0.0, "contact_atoms": 24, "contact_atoms_over_3.6_angstrom_from_the_semiconductors": 16, "structure_from_the_learned_potential": {"lattice_angstrom": [[0.0, 5.38, 0.0], [-4.659, -2.69, 0.0], [1.541, -0.895, 36.378]], "species": ["Nb", "Ir", "Ir", "Ir", "Ir", "Ir", "Ir", "Nb", "N", "N", "N", "Al", "Al", "Al", "N", "N", "N", "Al", "Al", "Al", "N", "N", "N", "Al", "Al", "Al", "N", "N", "N", "Al", "Al", "Al", "N", "N", "N", "Al", "Al", "Al", "N", "N", "N", "Al", "Al", "Al", "N", "N", "N", "Al", "Al", "Al", "N", "N", "N", "Al", "Al", "Al", "N", "N", "N", "Al", "Al", "Al", "Ir", "Ir", "Ir", "Nb", "Ir", "Ir", "Ir", "Nb", "Nb", "Ir", "Ir", "Ir", "Nb", "Ir", "Ir", "Ir"], "cartesian_positions_angstrom": [[-1.553, 0.894, -14.56], [-3.832, 2.225, -14.541], [-1.569, 3.631, -14.54], [-3.916, -0.494, -14.539], [-0.696, 4.971, -12.383], [-3.107, 0.802, -12.383], [-0.854, 2.285, -12.383], [-3.106, 3.586, -11.888], [-4.602, -2.652, -10.267], [-1.618, 2.715, -10.267], [-3.099, -0.073, -10.263], [-0.059, 1.827, -9.661], [-1.492, 4.512, -9.66], [-3.11, 1.721, -9.66], [-0.008, 1.798, -7.785], [-1.543, -0.894, -7.785], [-3.107, 1.782, -7.785], [-3.106, -0.006, -7.163], [-1.557, 2.691, -7.163], [-4.655, -2.688, -7.162], [-3.106, -0.003, -5.282], [0.001, 0.0, -5.282], [-1.555, 2.69, -5.282], [-0.001, 1.793, -4.67], [-1.553, 4.482, -4.67], [-3.106, 1.792, -4.67], [0.0, 1.793, -2.781], [-1.553, 4.483, -2.781], [-3.106, 1.793, -2.781], [-3.106, 0.0, -2.193], [0.0, 0.0, -2.193], [-1.553, 2.69, -2.193], [-3.106, 0.0, -0.294], [0.0, 0.0, -0.294], [-1.553, 2.69, -0.294], [0.0, 1.793, 0.294], [-1.553, 4.483, 0.294], [-3.106, 1.793, 0.294], [0.0, 1.793, 2.193], [-1.553, 4.483, 2.193], [-3.106, 1.793, 2.193], [-3.106, 0.0, 2.781], [0.0, 0.0, 2.781], [-1.553, 2.69, 2.781], [-3.106, 0.0, 4.686], [-0.0, 0.0, 4.691], [-1.553, 2.69, 4.675], [-0.005, 1.799, 5.269], [-1.555, 4.476, 5.269], [-3.099, 1.795, 5.269], [-1.557, 4.469, 7.176], [-0.011, 1.806, 7.175], [-3.09, 1.798, 7.175], [-4.658, -2.688, 7.721], [-3.106, 0.002, 7.745], [-1.553, 2.692, 7.795], [-4.659, -2.689, 9.59], [-3.106, 0.001, 9.637], [-1.554, 2.69, 9.795], [-4.618, -0.941, 10.29], [-1.534, -0.837, 10.289], [-3.167, 1.78, 10.29], [-3.903, -1.351, 12.741], [-3.879, 1.354, 12.741], [-1.552, -0.021, 12.743], [-1.555, 2.686, 12.796], [-4.642, -0.01, 15.009], [-2.351, 1.322, 15.01], [-2.345, -1.327, 15.011], [-0.008, -0.004, 14.948], [-1.564, 2.686, 17.242], [-3.892, -1.357, 17.286], [-1.559, -0.001, 17.288], [-3.898, 1.34, 17.288], [-3.116, -0.004, 19.595], [-0.792, 4.026, 19.534], [-3.111, 2.683, 19.536], [-0.788, 1.347, 19.536]]}, "structure_relaxed_in_r2scan": {"lattice_angstrom": [[0.0, 5.38, 0.0], [-4.659, -2.69, 0.0], [1.537, -0.896, 36.354]], "species": ["Nb", "Ir", "Ir", "Ir", "Ir", "Ir", "Ir", "Nb", "N", "N", "N", "Al", "Al", "Al", "N", "N", "N", "Al", "Al", "Al", "N", "N", "N", "Al", "Al", "Al", "N", "N", "N", "Al", "Al", "Al", "N", "N", "N", "Al", "Al", "Al", "N", "N", "N", "Al", "Al", "Al", "N", "N", "N", "Al", "Al", "Al", "N", "N", "N", "Al", "Al", "Al", "N", "N", "N", "Al", "Al", "Al", "Ir", "Ir", "Ir", "Nb", "Ir", "Ir", "Ir", "Nb", "Nb", "Ir", "Ir", "Ir", "Nb", "Ir", "Ir", "Ir"], "cartesian_positions_angstrom": [[-1.549, 0.889, -14.508], [-3.846, 2.224, -14.525], [-1.563, 3.613, -14.528], [-3.901, -0.483, -14.52], [-0.696, 4.971, -12.356], [-3.107, 0.808, -12.349], [-0.849, 2.289, -12.359], [-3.106, 3.585, -11.895], [-4.611, -2.655, -10.233], [-1.607, 2.714, -10.235], [-3.1, -0.06, -10.237], [-0.057, 1.828, -9.661], [-1.494, 4.514, -9.661], [-3.108, 1.727, -9.659], [-0.006, 1.798, -7.765], [-1.546, -0.893, -7.765], [-3.106, 1.785, -7.764], [-3.106, -0.004, -7.168], [-1.556, 2.692, -7.169], [-4.656, -2.688, -7.169], [-3.106, -0.001, -5.273], [0.001, 0.0, -5.274], [-1.554, 2.69, -5.274], [-0.0, 1.793, -4.676], [-1.553, 4.483, -4.676], [-3.106, 1.793, -4.677], [0.0, 1.793, -2.781], [-1.553, 4.483, -2.781], [-3.106, 1.793, -2.781], [-3.106, 0.0, -2.193], [0.0, 0.0, -2.193], [-1.553, 2.69, -2.193], [-3.106, 0.0, -0.294], [0.0, 0.0, -0.294], [-1.553, 2.69, -0.294], [0.0, 1.793, 0.294], [-1.553, 4.483, 0.294], [-3.106, 1.793, 0.294], [0.0, 1.793, 2.193], [-1.553, 4.483, 2.193], [-3.106, 1.793, 2.193], [-3.106, 0.0, 2.781], [0.0, 0.0, 2.781], [-1.553, 2.69, 2.781], [-3.106, -0.0, 4.679], [0.001, -0.0, 4.683], [-1.552, 2.69, 4.667], [-0.006, 1.798, 5.274], [-1.554, 4.475, 5.274], [-3.098, 1.796, 5.273], [-1.555, 4.466, 7.169], [-0.012, 1.804, 7.17], [-3.09, 1.799, 7.168], [-4.658, -2.69, 7.735], [-3.105, 0.0, 7.749], [-1.552, 2.69, 7.815], [-4.657, -2.691, 9.596], [-3.104, 0.001, 9.625], [-1.551, 2.689, 9.788], [-4.609, -0.939, 10.292], [-1.54, -0.836, 10.293], [-3.163, 1.773, 10.296], [-3.909, -1.332, 12.746], [-3.875, 1.348, 12.755], [-1.568, -0.027, 12.756], [-1.564, 2.687, 12.816], [-4.645, -0.008, 15.042], [-2.359, 1.314, 15.032], [-2.359, -1.327, 15.044], [-0.014, -0.007, 14.889], [-1.568, 2.68, 17.245], [-3.897, -1.358, 17.287], [-1.556, -0.004, 17.278], [-3.902, 1.346, 17.281], [-3.119, -0.002, 19.587], [-0.793, 4.029, 19.546], [-3.116, 2.683, 19.544], [-0.786, 1.343, 19.546]]}}], "run_times": ["structure search with the learned potential PET-MAD, 2 runs (78 to 137 atoms): 320 to 713 s each on 16 vCPUs (AMD EPYC, Intel Xeon).", "r²SCAN relaxation in our DFT code (78 atoms): 179 s on 16 vCPUs (AMD EPYC).", "r²SCAN single point in our DFT code (78 atoms): 140 s on 16 vCPUs (AMD EPYC)."]}